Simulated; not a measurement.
{"formula": "Rb2KCeF6", "space_group": "P2_1/c", "property": "relaxed structure and formation energy", "method": {"name": "r²SCAN+U (U = 1 eV on Ce)", "program": "dft", "known_error": "On oxides and halides of Ce and uranium in our tests, it missed measured formation enthalpies by 0.04 eV per atom on average."}, "notes": ["A learned potential took the relaxation's first steps, and DFT finished it. No distortion of lower symmetry was looked for, except any that an order of spins or orbitals brings, so the crystal may be unstable against one.", "The hull is built from a list of measured and predicted phases of these elements, in the same method. Most of those were relaxed by a learned potential and then loosely by DFT, which in a few left the potential's cell as it was.", "The energies of the metals with a U, and of O₂, F₂ and Cl₂, each have a shift that is fitted to measured formation enthalpies.", "In our tests on fluorides of Cr and Co, the method favoured the metal's higher valence by about 0.2 eV per metal atom, which bears on the energy above the hull.", "A label such as F1 counts that element's sites, in the structure's order.", "The formation energy is relative to bcc Rb, bcc K, Ce's fitted energy and F₂'s fitted energy.", "Our list of phases has no other structure of this formula, so none was compared.", "The electrons with a U may settle in several states, and this is the lowest that a search found in this cell. The moment on Ce is the spin alone, without the orbital moment, which opposes the spin and is usually larger.", "In our tests on UO₂, CeO₂ and CeF₃, the gap in r²SCAN+U was about 1 to 3 eV too narrow (against the measured gaps in Chen and Kaltsoyannis, J. Phys. Chem. C 126, 11426, 2022; Lukens et al., Chemical Science, 2023; and Itoh et al., Journal of Luminescence, 2009).", "r²SCAN+U can choose the wrong magnetic order, or give one to a crystal that really has none."], "caution": "Some of these results are doubtful; see the notes after them.", "structure": {"cell": {"a": 6.595, "b": 6.8, "c": 11.34, "beta": 124.57}, "sites": [["Rb", "4e", 0.2283, 0.0509, 0.7464], ["K", "2a", 0, 0, 0], ["Ce", "2d", 0.5, 0, 0.5], ["F", "4e", 0.1717, 0.1897, 0.4503], ["F", "4e", 0.2489, 0.7279, 0.4354], ["F", "4e", 0.3745, 0.0491, 0.2671]], "relaxed_in": "r²SCAN+U (U = 1 eV on Ce)", "before_relaxation": {"source": "a guess, made by putting other elements into another crystal's structure, and relaxing or resizing it with learned potentials", "space_group": "P2_1/c", "cell": {"a": 6.586, "b": 6.772, "c": 11.415, "beta": 124.8}, "sites": [["Rb", "4e", 0.2269, 0.0497, 0.745], ["K", "2a", 0, 0, 0], ["Ce", "2d", 0.5, 0, 0.5], ["F", "4e", 0.1742, 0.1925, 0.4518], ["F", "4e", 0.2439, 0.7288, 0.4328], ["F", "4e", 0.3741, 0.047, 0.2679]]}}, "values": {"formation_energy_eV_per_atom": -3.54, "energy_above_hull_meV_per_atom": 24, "band_gap_eV": 2.37, "gap_is_direct": true, "least_direct_gap_eV": 2.37, "density_g_per_cm3": 3.68, "volume_Å3_per_atom": 20.94, "magnetic_order": "ferromagnetic", "kind_of_order_is_decided_in_this_method": false, "net_moment_μB_per_formula_unit": 1.0, "dimensions_of_bonding": 3, "is_polar": false, "nearest_neighbours_Å": {"Ce–F": 2.3, "K–F": 2.6, "Rb–F": 2.79}, "neighbours": {"Rb": "8 F at 2.79 to 3.50 Å [1 more F at 3.95 Å]", "K": "6 F (2 at 2.60, 2 at 2.63 and 2 at 2.65 Å) [KF₆ octahedron, angles 85 to 95°]", "Ce": "6 F (4 at 2.30 and 2 at 2.31 Å) [CeF₆ octahedron]", "F1": "1 Ce at 2.30 Å, 1 K at 2.60 Å and 3 Rb (1 at 2.82, 1 at 3.09 and 1 at 3.30 Å)", "F2": "1 Ce at 2.31 Å, 1 K at 2.65 Å and 3 Rb (1 at 2.81, 1 at 3.01 and 1 at 3.50 Å)", "F3": "1 Ce at 2.30 Å, 1 K at 2.63 Å and 2 Rb at 2.79 and 2.85 Å"}, "shortest_distances_of_other_pairs_Å": {"Rb–K": 3.82, "Rb–Ce": 3.87}, "lowest_mixture_of_other_formulas": [{"formula": "Rb2CeF5", "space_group": "Pnma", "share_of_atoms": 0.8, "formation_energy_eV_per_atom": -3.719, "structure_is_from": "Alexandria"}, {"formula": "KF", "space_group": "Fm-3m", "share_of_atoms": 0.2, "formation_energy_eV_per_atom": -2.939, "structure_is_from": "the Materials Project"}], "energy_above_that_mixture_meV_per_atom": 24}, "notes_on_the_results": {"notes": ["The lowest orders that were compared lie within 1 meV per magnetic atom of each other, so in this method the crystal would order only below about 10 K, if at all, unless other pairs of spins couple more strongly.", "The relaxed crystal is itself among the listed phases, one built by analogy with a form of Rb₂KYF₆.", "The magnetic order is undecided, since the lowest states are too close to rank with confidence.", "Occupations of the f shells' natural orbitals, out of 1 for each spin, with U = 1 eV on Ce: Ce, majority 1.00, 0.03 × 3, 0.01 × 3 and minority 0.03 × 2, 0.02, 0.01 × 3, 0.00.", "The band gap is direct, at Γ. Both edges of the gap belong to the majority spin."]}, "run_times": {"relaxation_and_ground_state": ["The learned potential PET-MAD, first guess at the structure, which DFT may not use (20 atoms): 11 s on 4 vCPUs (Intel Xeon).", "r²SCAN+U single point, 9 runs (20 atoms): from 31 s (24 k-points, light settings) to 95 s (24 k-points, spin-polarised) on 4 vCPUs (Intel Xeon), summing to 9.1 min.", "r²SCAN+U single point, 9 runs (spin-polarised): from 14 s (20 atoms, 24 k-points, light settings) to 1.8 min (20 atoms, 96 k-points) on 16 vCPUs, summing to 5.8 min.", "r²SCAN+U search for the lowest filling of the orbitals, 2 runs (20 atoms, 8 k-points, spin-polarised, light settings): 36 to 44 s each on 4 vCPUs (Intel Xeon).", "r²SCAN+U relaxation (20 atoms, 24 k-points, spin-polarised, 6 steps): 63 s on 16 vCPUs (AMD EPYC).", "r²SCAN+U single point with band energies, 2 runs (20 atoms, 96 k-points, spin-polarised): 23 s (bands at 28 k-points) and 31 s (bands at 78 k-points) on 16 vCPUs (AMD EPYC).", "Together these used 2.8 vCPU-hours."]}}